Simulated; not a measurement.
{"formula": "YSc2Ga4", "space_group": "I4/mmm", "property": "Bader charges", "method": {"name": "r²SCAN, with Bader's analysis of the density", "program": "our DFT code", "known_error": "In our tests on over 100 crystals, our DFT code's and VASP's mean charges of an element differed by 0.01 e in the median, and by about 0.3 e at most, in perchlorates, where our DFT code's match a calculation with all the electrons."}, "notes": ["A Bader charge is not an oxidation state: in a salt it's usually smaller, and in an alloy it also counts how the atoms share the space.", "Our own script averages the atoms' charges, and gives any maximum of the density on a bond between two like atoms of a non-metal or metalloid to those atoms.", "Electrons between the atoms, as in an electride, count as an atom's unless the density has a maximum there."], "structure": {"cell": {"a": 6.791, "c": 6.042}, "sites": [["Y", "2a", 0, 0, 0], ["Sc", "4d", 0, 0.5, 0.25], ["Ga", "8h", 0.3082, 0.3082, 0]], "relaxed_in": "r²SCAN", "starting_structure": "a calculated one from the Alexandria database"}, "values": {"mean_charges_e": {"Y": 1.59, "Sc": 1.4, "Ga": -1.1}, "mean_basin_volumes_Å3": {"Y": 17.2, "Sc": 12.2, "Ga": 24.4}}, "ground_state": {"method": "r²SCAN", "program": "our DFT code", "energy_above_hull_meV_per_atom": 54, "magnetic_order": "none"}, "notes_on_the_results": {"notes": ["The remaining notes are on the crystal's structure and ground state.", "Another structure of this formula, one from Alexandria in space group Immm, lies 42 meV per atom below the crystal."]}, "run_times": {"this_property": ["Our DFT code, r²SCAN single point with Bader charges (7 atoms, 9×9×9 k-mesh): 34 s on 4 vCPUs (Intel Xeon)."]}}